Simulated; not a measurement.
{"formula": "Y2Te3", "space_group": "Fddd", "property": "infrared spectrum", "method": {"name": "r²SCAN+rVV10, from the harmonic vibrations at Γ and the Born charges, with the response to a field in r²SCAN", "program": "dft", "known_error": "In our tests of r²SCAN on 200 measured infrared and Raman lines of 41 crystals, half of the frequencies were within 1.6% and nine in ten within 7%, soft ones worst, but no intensity was compared with a measurement."}, "notes": ["By symmetry, the optical modes are 6Ag + 7B1g + 9B2g + 8B3g, seen in Raman spectra alone; 6B1u + 8B2u + 7B3u, seen in infrared spectra alone; and 6Au, seen in neither.", "Only a few kinds of bond are examined in naming a mode's motion, so it may also stretch others.", "The lines are at their harmonic, transverse frequencies. Stability away from Γ wasn't calculated. Intensities are areas, averaged over directions and for a mole of the formula as it's written. A relative one has the largest as 100, and is null where symmetry forbids the line. Brackets give the direction of the field that is absorbed. Only the main shares of the kinetic energy are given.", "The values leave out spin–orbit coupling.", "The remaining notes are on the crystal's structure and ground state.", "Without spin–orbit coupling, a narrow gap in r²SCAN+rVV10 of a compound of Sb, Te, Hg or Tl can be too wide as well as too narrow.", "With spin–orbit coupling a gap in r²SCAN+rVV10 is usually too narrow, so it needn't be nearer the real one than the gap without."], "caution": "The crystal's structure or ground state is in some doubt; see the notes after the results.", "structure": {"origin_choice": 2, "cell": {"a": 8.683, "b": 12.256, "c": 26.016}, "sites": [["Y", "16g", 0.125, 0.125, 0.042], ["Y", "16g", 0.125, 0.125, 0.3755], ["Te", "16e", 0.3774, 0.125, 0.125], ["Te", "32h", 0.1242, 0.3757, 0.2081]], "relaxed_in": "r²SCAN+rVV10", "starting_structure": "a calculated one from the Materials Project"}, "values": {"infrared_active_lines": 21, "strongest_line_cm-1": 134, "its_intensity_km_per_mol": 393, "total_intensity_km_per_mol": 1561, "highest_polar_longitudinal_frequency_cm-1": 202, "lines": [{"frequency_cm-1": 37, "symmetry": "B2g", "relative_intensity": null, "raman_active": true, "kinetic_energy": "Te 62%, Y 38%"}, {"frequency_cm-1": 51, "symmetry": "B3u (∥ a)", "relative_intensity": 0, "raman_active": false, "kinetic_energy": "Te 77%, Y 23%"}, {"frequency_cm-1": 52, "symmetry": "B3g", "relative_intensity": null, "raman_active": true, "kinetic_energy": "Te 67%, Y 33%"}, {"frequency_cm-1": 58, "symmetry": "B2u (∥ b)", "relative_intensity": 0, "raman_active": false, "kinetic_energy": "Te 65%, Y 35%"}, {"frequency_cm-1": 59, "symmetry": "B1g", "relative_intensity": null, "raman_active": true, "kinetic_energy": "Te 71%, Y 29%"}, {"frequency_cm-1": 60, "symmetry": "B3g", "relative_intensity": null, "raman_active": true, "kinetic_energy": "Te 71%, Y 29%"}, {"frequency_cm-1": 67, "symmetry": "B2g", "relative_intensity": null, "raman_active": true, "kinetic_energy": "Te 67%, Y 33%"}, {"frequency_cm-1": 67, "symmetry": "B2u (∥ b)", "relative_intensity": 1, "raman_active": false, "kinetic_energy": "Te 67%, Y 33%"}, {"frequency_cm-1": 71, "symmetry": "Ag", "relative_intensity": null, "raman_active": true, "kinetic_energy": "Te 66%, Y 34%"}, {"frequency_cm-1": 72, "symmetry": "B2g", "relative_intensity": null, "raman_active": true, "kinetic_energy": "Te 70%, Y 30%"}, {"frequency_cm-1": 72, "symmetry": "B3g", "relative_intensity": null, "raman_active": true, "kinetic_energy": "Te 81%, Y 19%"}, {"frequency_cm-1": 72, "symmetry": "Au", "relative_intensity": null, "raman_active": false, "kinetic_energy": "Te 65%, Y 35%"}, {"frequency_cm-1": 74, "symmetry": "B1g", "relative_intensity": null, "raman_active": true, "kinetic_energy": "Te 79%, Y 21%"}, {"frequency_cm-1": 75, "symmetry": "B3u (∥ a)", "relative_intensity": 0, "raman_active": false, "kinetic_energy": "Te 75%, Y 25%"}, {"frequency_cm-1": 81, "symmetry": "B2u (∥ b)", "relative_intensity": 5, "raman_active": false, "kinetic_energy": "Te 73%, Y 27%"}, {"frequency_cm-1": 83, "symmetry": "Ag", "relative_intensity": null, "raman_active": true, "kinetic_energy": "Te 86%"}, {"frequency_cm-1": 84, "symmetry": "B2g", "relative_intensity": null, "raman_active": true, "kinetic_energy": "Te 80%, Y 20%"}, {"frequency_cm-1": 84, "symmetry": "Au", "relative_intensity": null, "raman_active": false, "kinetic_energy": "Te 82%, Y 18%"}, {"frequency_cm-1": 88, "symmetry": "B1u (∥ c)", "relative_intensity": 2, "raman_active": false, "kinetic_energy": "Te 87%"}, {"frequency_cm-1": 97, "symmetry": "B1g", "relative_intensity": null, "raman_active": true, "kinetic_energy": "Te 99%"}, {"frequency_cm-1": 98, "symmetry": "B1u (∥ c)", "relative_intensity": 0, "raman_active": false, "kinetic_energy": "Te 99%"}, {"frequency_cm-1": 100, "symmetry": "Au", "relative_intensity": null, "raman_active": false, "kinetic_energy": "Te 95%"}, {"frequency_cm-1": 104, "symmetry": "B2u (∥ b)", "relative_intensity": 0, "raman_active": false, "kinetic_energy": "Te 92%"}, {"frequency_cm-1": 104, "symmetry": "Ag", "relative_intensity": null, "raman_active": true, "kinetic_energy": "Te 93%"}, {"frequency_cm-1": 107, "symmetry": "B3g", "relative_intensity": null, "raman_active": true, "kinetic_energy": "Te 86%"}, {"frequency_cm-1": 107, "symmetry": "B3u (∥ a)", "relative_intensity": 3, "raman_active": false, "kinetic_energy": "Te 87%"}, {"frequency_cm-1": 109, "symmetry": "B2g", "relative_intensity": null, "raman_active": true, "kinetic_energy": "Te 86%"}, {"frequency_cm-1": 113, "symmetry": "B1g", "relative_intensity": null, "raman_active": true, "kinetic_energy": "Te 87%"}, {"frequency_cm-1": 114, "symmetry": "B1u (∥ c)", "relative_intensity": 15, "raman_active": false, "kinetic_energy": "Te 86%"}, {"frequency_cm-1": 120, "symmetry": "Au", "relative_intensity": null, "raman_active": false, "kinetic_energy": "Te 88%"}, {"frequency_cm-1": 122, "symmetry": "B3g", "relative_intensity": null, "raman_active": true, "kinetic_energy": "Y 82%, Te 18%", "motion": "stretches Y–Te"}, {"frequency_cm-1": 122, "symmetry": "B3u (∥ a)", "relative_intensity": 7, "raman_active": false, "kinetic_energy": "Y 79%, Te 21%", "motion": "stretches Y–Te"}, {"frequency_cm-1": 126, "symmetry": "Ag", "relative_intensity": null, "raman_active": true, "kinetic_energy": "Te 80%, Y 20%"}, {"frequency_cm-1": 129, "symmetry": "B1u (∥ c)", "relative_intensity": 39, "raman_active": false, "kinetic_energy": "Te 75%, Y 25%", "motion": "stretches Y–Te"}, {"frequency_cm-1": 131, "symmetry": "B1g", "relative_intensity": null, "raman_active": true, "kinetic_energy": "Te 72%, Y 28%", "motion": "stretches Y–Te"}, {"frequency_cm-1": 134, "symmetry": "B3u (∥ a)", "relative_intensity": 100, "raman_active": false, "kinetic_energy": "Y 66%, Te 34%", "motion": "stretches Y–Te"}, {"frequency_cm-1": 135, "symmetry": "B2u (∥ b)", "relative_intensity": 69, "raman_active": false, "kinetic_energy": "Y 76%, Te 24%", "motion": "stretches Y–Te"}, {"frequency_cm-1": 140, "symmetry": "B2g", "relative_intensity": null, "raman_active": true, "kinetic_energy": "Y 73%, Te 27%", "motion": "stretches Y–Te"}, {"frequency_cm-1": 140, "symmetry": "B3g", "relative_intensity": null, "raman_active": true, "kinetic_energy": "Y 57%, Te 43%", "motion": "stretches Y–Te"}, {"frequency_cm-1": 142, "symmetry": "Au", "relative_intensity": null, "raman_active": false, "kinetic_energy": "Y 61%, Te 39%", "motion": "stretches Y–Te"}, {"frequency_cm-1": 144, "symmetry": "Ag", "relative_intensity": null, "raman_active": true, "kinetic_energy": "Y 57%, Te 43%", "motion": "stretches Y–Te"}, {"frequency_cm-1": 146, "symmetry": "B1g", "relative_intensity": null, "raman_active": true, "kinetic_energy": "Te 66%, Y 34%", "motion": "stretches Y–Te"}, {"frequency_cm-1": 147, "symmetry": "B1u (∥ c)", "relative_intensity": 66, "raman_active": false, "kinetic_energy": "Te 67%, Y 33%", "motion": "stretches Y–Te"}, {"frequency_cm-1": 149, "symmetry": "B2g", "relative_intensity": null, "raman_active": true, "kinetic_energy": "Y 53%, Te 47%", "motion": "stretches Y–Te"}, {"frequency_cm-1": 150, "symmetry": "B2u (∥ b)", "relative_intensity": 19, "raman_active": false, "kinetic_energy": "Y 51%, Te 49%", "motion": "stretches Y–Te"}, {"frequency_cm-1": 154, "symmetry": "B2g", "relative_intensity": null, "raman_active": true, "kinetic_energy": "Te 50%, Y 50%", "motion": "stretches Y–Te"}, {"frequency_cm-1": 154, "symmetry": "B2u (∥ b)", "relative_intensity": 30, "raman_active": false, "kinetic_energy": "Y 52%, Te 48%", "motion": "stretches Y–Te"}, {"frequency_cm-1": 154, "symmetry": "B3u (∥ a)", "relative_intensity": 2, "raman_active": false, "kinetic_energy": "Y 78%, Te 22%", "motion": "stretches Y–Te"}, {"frequency_cm-1": 162, "symmetry": "B3g", "relative_intensity": null, "raman_active": true, "kinetic_energy": "Y 79%, Te 21%", "motion": "stretches Y–Te"}, {"frequency_cm-1": 163, "symmetry": "Ag", "relative_intensity": null, "raman_active": true, "kinetic_energy": "Y 67%, Te 33%", "motion": "stretches Y–Te"}, {"frequency_cm-1": 171, "symmetry": "B1u (∥ c)", "relative_intensity": 16, "raman_active": false, "kinetic_energy": "Y 82%, Te 18%", "motion": "stretches Y–Te"}, {"frequency_cm-1": 179, "symmetry": "B3g", "relative_intensity": null, "raman_active": true, "kinetic_energy": "Y 87%", "motion": "stretches Y–Te"}, {"frequency_cm-1": 181, "symmetry": "B3u (∥ a)", "relative_intensity": 17, "raman_active": false, "kinetic_energy": "Y 84%, Te 16%", "motion": "stretches Y–Te"}, {"frequency_cm-1": 188, "symmetry": "B2u (∥ b)", "relative_intensity": 6, "raman_active": false, "kinetic_energy": "Y 86%", "motion": "stretches Y–Te"}, {"frequency_cm-1": 188, "symmetry": "Au", "relative_intensity": null, "raman_active": false, "kinetic_energy": "Y 69%, Te 31%", "motion": "stretches Y–Te"}, {"frequency_cm-1": 191, "symmetry": "B2g", "relative_intensity": null, "raman_active": true, "kinetic_energy": "Y 89%", "motion": "stretches Y–Te"}, {"frequency_cm-1": 191, "symmetry": "B1g", "relative_intensity": null, "raman_active": true, "kinetic_energy": "Y 74%, Te 26%", "motion": "stretches Y–Te"}]}, "ground_state": {"method": "r²SCAN+rVV10", "program": "dft", "energy_above_hull_meV_per_atom": 0, "magnetic_order": "none"}, "notes_on_the_results": {"notes": ["The Born charges, as means over directions and each element's atoms, are 3.87 for Y and −2.58 for Te. A line's dipole needn't follow from the mean Born charges, since their principal values run from 2.57 to 5.61 for Y and from −3.84 to −1.57 for Te.", "The remaining notes are on the crystal's structure and ground state.", "The ground state's band edges weren't searched for again with spin–orbit coupling, so its gap with that may be too wide."]}, "run_times": {"this_property": ["r²SCAN+rVV10 finite-difference Γ-point phonons with their ground state (20 atoms, 32 k-points): 4.2 min on 16 vCPUs (AMD EPYC).", "r²SCAN DFPT permittivity and Born charges with their ground state (20 atoms, 32 k-points, 216-point k-mesh for the density and further k-points of its own for the field's response): 3.5 min on 16 vCPUs (AMD EPYC).", "Together these used 2.1 vCPU-hours."]}}